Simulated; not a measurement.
{"formula": "MgSb", "space_group": "Pnma", "property": "optical response and colour of a metal", "method": {"name": "r²SCAN+rVV10", "program": "dft", "known_error": "In our tests on 21 metals, its reflectance near 633 nm missed the measured one by 4 percentage points in the median, but by 19 to 28 in copper, TiN and AuAl₂, and in an earlier test by 38 in VN."}, "notes": ["The spectrum is that of independent particles, without local fields or spin–orbit coupling. The free electrons' damping isn't calculated, but taken as 0.1 eV. The transitions between bands are smeared by 0.1 eV, and their lifetimes, which would smooth peaks and dips, are left out.", "The lowest plasmon is taken as the first energy at which ε₁ rises through zero with an ε₂ under 2, or under 5 if that zero is sharp. The strongest peak of energy loss can lie far higher. Over 8 eV ε₁ often grazes zero, so the plasmon can be many eV wide, and another zero could have counted. Its energy hasn't been tested against measurement."], "caution": "The crystal's structure or ground state is in some doubt; see the notes after the results.", "values": {"unscreened_plasma_energy_of_free_electrons_eV": 5.52, "least_unscreened_plasma_energy_over_polarisations_eV": 0.86, "polarisation_of_plasmon_and_onset": "along a", "lowest_plasmon_eV": 13.45, "interband_onset_eV": null, "reflectance_percent": {"450 nm": 37, "550 nm": 41, "633 nm": 49, "650 nm": 49}, "permittivity_at_633_nm": {"ε1": 4.6, "ε2": 1.9}, "dip_in_reflectance": {"wavelength_nm": 440, "reflectance_percent": 36}, "interband_ε2": {"0.5 eV": 3.0, "0.75 eV": 2.1, "1 eV": 1.8, "1.25 eV": 1.2, "1.5 eV": 0.87, "2 eV": 1.7, "3 eV": 7.1, "5 eV": 8.5}, "colour_CIELAB": {"L*": 71, "a*": 4, "b*": 6, "C*": 7}, "sunlight_absorbed_by_an_opaque_piece_percent": 53, "daylight_through_a_10_nm_film_percent": 48, "width_of_hyperbolic_range_eV": 1.82, "absorption_of_a_small_sphere_in_water_um2_per_um3": {"400 to 700 nm": 11, "700 to 1350 nm": 2.4}, "mean_interband_ε2_from_800_to_2500_nm": 1.8}, "structure": {"cell": {"a": 6.343, "b": 4.448, "c": 7.824}, "sites": [["Mg", "4c", 0.1779, 0.25, 0.1038], ["Sb", "4c", 0.0909, 0.25, 0.7484]], "relaxed_in": "r²SCAN+rVV10", "starting_structure": "a calculated one from the Alexandria database"}, "ground_state": {"method": "r²SCAN+rVV10", "program": "dft", "energy_above_hull_meV_per_atom": 96, "magnetic_order": "none"}, "notes_on_the_results": {"notes": ["A reflectance is a flat surface's at normal incidence, and the colour is that of its mirror reflection in daylight. They and ε are means over polarisations. The film is free-standing, and the sunlight is AM1.5G. The sphere is far smaller than the wavelength, and a value for a range is a mean over photon energy. The dip is the lowest clear local minimum from 390 to 750 nm, and its place is only rough.", "The crystal is so anisotropic that the film is calculated from the whole tensor of ε, and not from its mean. The film's value is the daylight that passes through flat grains which are much wider than the wavelength, averaged over all their orientations, for unpolarised light that falls face on. A single crystal 10 nm thick would pass 36 to 58%, depending on its orientation. A film whose grains are far smaller than its thickness would pass 49%, by Bruggeman's effective medium. We haven't tested either model of the grains against a measured film, and grains of a size between them can give a value outside both.", "The free electrons' plasma energy is 5.52 eV (9.0 along a, 3.2 along b and 0.9 along c). The plasmon is given for light polarised along a, where the crystal conducts best. That polarisation's ε₁ first rises through zero at 2.80 eV, but with an ε₂ of 6.7 that is too damped to count as a plasmon. The lowest zero that is sharp, or has little loss, is the plasmon at 13.45 eV.", "Up to 8 eV, the mean ε₂ of the transitions between bands has local peaks of 3.4 at 0.6 eV and 26 at 3.6 eV. For light polarised along a, the ε₂ of the transitions between bands is already over 1 at 0.3 eV, the lowest energy that is looked at, so no onset is given. A clear window, in which it stays under 1 just above the plasmon, is looked for only where the plasmon lies under 5 eV.", "At 633 nm, by axis, ε is −10 + 2.9i along a, 9.6 + 0.50i along b and 14 + 2.2i along c. Depending on the polarisation, it reflects 86% along a, 26% along b and 34% along c, a contrast of 59 points by the unrounded values.", "Between 0.5 and 5 eV, a small sphere of it in water absorbs with its most prominent peak at 0.90 eV, where its cross-section for each volume is 9.9 μm² per μm³ and ε is −2.9 + 3.2i for the polarisation that absorbs most. By 5 eV that cross-section has risen further, to 59. The sphere's plasmon needs ε₁ near −3.5 and a small ε₂.", "From 0.3 eV, the lowest energy that is looked at, to 2.12 eV the crystal is hyperbolic: ε₁ is negative for one polarisation and positive for another, and in both larger in size than ε₂. The loss matters least at 1.32 eV, where ε is −39 + 5.7i along a, 3.9 + 1.3i along b and 11 + 0.27i along c. Its upper end is set by the negative ε₁, and just beyond it ε is −5.3 + 5.6i along a.", "The remaining notes are on the crystal's structure and ground state.", "Another structure of this formula, one built by analogy with a form of ZnSb, in space group Pbca, lies 52 meV per atom below the crystal."]}, "run_times": {"this_property": ["r²SCAN+rVV10 single point with independent-particle optics (8 atoms, 280 k-points, 140-point k-mesh for the optics, 113 bands, k·p interpolation between the k-points): 1.8 min on 4 vCPUs (Intel Xeon)."]}}